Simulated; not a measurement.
{"material": "amorphous SiO₂/largely crystalline HfO₂ with an oxide layer of 50% B and 50% Bi", "family": "dipole layers between amorphous silica and largely crystalline hafnia", "design": {"dopant": "Bi", "codopant": "B", "share": 50}, "added_cations_1e14_per_cm2": {"B": 3.63, "Bi": 3.63}, "method": "Learned potentials made this structure. NEP89 quenched the two films, and PET-MAD relaxed them, and then, with every mass set to 25 u, melted the middle of the stack at 5000 K, held it at 3200 K for 4.5 ps, cooled it to 1400 K in 9 ps and then to 100 K, and relaxed it. r²SCAN at 500 eV (PAW, Γ point, dipole correction) then relaxed it for up to 12 steps, towards 0.12 eV/Å. Atoms tagged 0 stayed where the potentials put them, and those tagged 2 moved as one body. The undoped stacks' and crystalline oxides' values were calculated beforehand in the DFT code, with the same PAW files. A threshold shift is the vacuum step of a blank, which is the same stack with a layer of HfO₂, less this stack's.", "check_against_measurements": "This method missed its check: for six elements, differences between mean shifts were 0.32 V off, where 0.25 was allowed and predicting no change gives 0.44. That supports a large change's direction, and not its size. The other quantities are unchecked. No measured shift was compared for B. No measured shift was compared for Bi.", "limits": "There is no silicon channel, gate metal or fixed charge, and the layer was put at the interface by hand. The potentials have no explicit long-range electrostatics. PET-MAD's energies favour large dipoles more than r²SCAN's do, so it probably exaggerates differences between layers. The slab's free faces can set its gap. The melt's height is fixed by an assumed volume for each oxide, which the added thickness mostly repeats.", "note": "This is one small glass. Its step scatters from glass to glass by 0.6 to 1.2 V, depending on the layer, so only the mean of many is a prediction. A state's shares are as the DFT code divides it among the atoms, and another division would give other shares.", "zero_of_the_shifts": "The blank only adds HfO₂ to HfO₂, which should shift nothing, yet its vacuum step lies 0.26 ± 0.05 V from that of the stack with no layer, for an unknown cause. So the zero of these shifts is unsure by about that much, and those from the blank were mostly more negative than the measured ones.", "threshold_shift_of_all_cells_V": {"mean": -0.601, "standard_error": 0.066, "cells": 128, "mean_from_the_stack_with_no_layer": -0.336}, "r2SCAN": {"vacuum_step_hafnia_less_silica_eV": -0.823, "slab_gap_eV": 3.401, "highest_filled_state_shares": {"O": 0.95, "Si": 0.0, "Hf": 0.05, "Bi": 0.0, "B": 0.0}, "lowest_empty_state_shares": {"O": 0.43, "Si": 0.0, "Hf": 0.13, "Bi": 0.42, "B": 0.02}, "threshold_shift_V": -0.268, "largest_force_left_eV_per_angstrom": 0.095, "dopants": {"B": {"effective_coordination_number": 2.98, "oxygen_bond_angstrom": 1.375, "share_of_its_oxygens_on_Si": 0.1, "share_of_its_oxygens_on_Hf": 0.6}, "Bi": {"effective_coordination_number": 3.0, "oxygen_bond_angstrom": 2.12, "share_of_its_oxygens_on_Si": 0.09, "share_of_its_oxygens_on_Hf": 0.82}}, "Si_O_Si_bridges": 47, "oxygens_on_one_Si": 2, "O_O_bonds": 0}, "structure_from_the_learned_potentials": {"cell_angstrom": [10.5, 10.5, 29.0], "elements": "O O O Si O O Si Si O O O O O O Si O O Si Si O O O Si O O Si Si Si Si O O O Si Si O O O O O O O O O Si O Si O O O O O O Si Si Si O Si O Si O Si O O Si O Si Si O O O O O O O Hf Hf O O O Hf O O O Hf O Hf Hf O O O O Hf O Hf O O Hf O Hf O Hf O O Hf O Hf O O O O O O Hf O O O O Hf Hf Hf O O O O O Hf O Hf O O O Hf Hf Hf O O Hf O Hf O O O O O Bi O B O Bi O O O O O O Bi B O B Bi O O O B", "tags": "01010100010011000111100111110000001010000111001100110011100000001111001121211112211112222111111121111222212212222111221122211112121121122122112111111111111111111111", "positions_angstrom": [[1.491, 1.993, 8.689], [2.082, 4.242, 10.018], [9.067, 2.102, 5.183], [4.91, 8.353, 11.757], [9.126, 8.83, 7.34], [2.413, 5.997, 11.95], [10.117, 4.784, 8.065], [3.852, 3.66, 6.352], [1.049, 8.034, 7.407], [4.915, 8.37, 10.135], [8.272, 7.332, 5.34], [5.706, 0.946, 7.91], [7.432, 2.163, 9.575], [0.438, 10.066, 9.067], [5.2, 6.271, 6.966], [8.322, 10.027, 5.145], [3.523, 3.583, 7.912], [0.808, 0.976, 9.802], [1.895, 4.507, 11.609], [0.338, 4.451, 12.056], [8.639, 8.906, 11.604], [2.605, 4.09, 5.44], [10.39, 8.672, 8.343], [1.794, 0.919, 11.142], [9.039, 6.287, 11.55], [8.447, 2.105, 10.831], [7.409, 9.931, 11.279], [9.517, 4.779, 11.201], [1.323, 4.971, 5.814], [8.034, 4.657, 5.537], [4.728, 7.453, 5.96], [4.507, 6.543, 8.414], [7.152, 0.854, 8.661], [3.943, 8.838, 6.256], [2.447, 7.606, 9.88], [4.949, 4.838, 6.262], [9.906, 4.713, 9.635], [9.481, 3.463, 7.36], [6.614, 1.457, 5.464], [8.233, 0.871, 7.442], [0.058, 4.29, 5.074], [7.262, 10.076, 9.662], [4.111, 1.252, 12.785], [3.826, 7.858, 9.055], [1.112, 4.947, 7.442], [1.286, 8.006, 5.795], [9.918, 1.623, 10.37], [3.726, 2.252, 10.216], [4.82, 10.1, 5.83], [6.773, 6.34, 7.228], [8.466, 3.571, 11.525], [9.9, 7.736, 9.56], [9.26, 3.594, 5.743], [5.319, 1.043, 6.32], [2.723, 3.01, 9.162], [5.415, 6.972, 12.411], [3.105, 1.838, 11.695], [9.29, 6.03, 7.425], [9.034, 8.709, 5.716], [0.013, 8.662, 5.066], [8.076, 6.075, 6.344], [2.578, 8.879, 5.406], [1.52, 6.485, 5.317], [8.101, 0.973, 5.819], [5.69, 0.817, 15.687], [2.194, 7.542, 11.497], [9.68, 7.731, 11.156], [3.325, 8.509, 12.179], [3.565, 8.89, 7.835], [4.25, 2.17, 5.924], [4.503, 3.418, 15.382], [7.835, 0.934, 11.832], [6.96, 5.461, 23.227], [0.256, 9.78, 19.859], [4.248, 5.698, 23.327], [4.57, 9.232, 19.615], [7.466, 7.53, 19.456], [2.551, 0.956, 19.864], [9.582, 4.151, 18.373], [4.365, 1.796, 23.366], [8.272, 0.347, 23.369], [7.209, 2.294, 17.842], [7.951, 3.908, 20.314], [8.922, 8.887, 19.314], [4.281, 2.372, 17.868], [7.03, 7.389, 22.541], [1.466, 3.654, 21.758], [5.326, 7.411, 23.76], [0.046, 3.579, 23.346], [5.415, 0.519, 20.097], [9.916, 7.235, 18.603], [7.184, 0.214, 16.973], [8.505, 0.552, 15.555], [10.176, 7.572, 16.458], [8.309, 1.409, 21.003], [0.694, 9.589, 16.873], [9.622, 9.169, 23.162], [2.359, 6.613, 20.3], [3.859, 5.526, 19.712], [4.078, 5.102, 17.733], [1.203, 0.222, 18.539], [8.089, 8.147, 23.934], [8.375, 6.272, 21.396], [9.238, 5.198, 22.921], [5.755, 2.045, 21.934], [4.205, 2.184, 19.81], [2.779, 2.205, 22.285], [4.958, 5.486, 21.512], [8.384, 0.206, 18.672], [2.394, 5.111, 22.764], [3.043, 0.088, 23.526], [8.547, 9.102, 21.452], [6.45, 3.967, 21.779], [5.918, 5.952, 16.118], [3.317, 9.405, 21.234], [2.804, 3.766, 20.16], [10.321, 6.858, 23.407], [4.238, 9.025, 22.996], [3.259, 5.996, 16.047], [8.778, 2.263, 19.166], [4.695, 3.746, 23.841], [5.556, 0.106, 23.487], [8.083, 3.386, 22.825], [8.07, 8.533, 17.103], [4.922, 7.28, 19.259], [6.343, 7.413, 17.68], [1.582, 6.941, 16.276], [9.45, 1.89, 22.703], [9.871, 8.464, 14.728], [0.27, 0.441, 23.314], [3.096, 9.432, 18.155], [5.897, 3.923, 17.46], [6.892, 0.206, 21.861], [8.645, 5.693, 19.438], [4.175, 7.794, 16.704], [2.941, 7.439, 23.222], [1.752, 0.309, 21.793], [1.123, 0.4, 14.911], [1.358, 6.916, 22.015], [5.863, 8.86, 21.593], [0.388, 1.958, 21.215], [0.115, 5.206, 21.304], [0.9, 8.885, 22.13], [5.432, 3.805, 19.735], [5.763, 2.125, 14.114], [6.066, 9.48, 12.07], [5.143, 6.18, 13.507], [5.848, 9.426, 17.974], [9.733, 10.366, 14.037], [7.042, 5.421, 18.237], [1.896, 4.218, 16.197], [0.656, 7.988, 11.823], [0.069, 1.771, 18.22], [9.464, 5.812, 16.004], [7.02, 3.939, 15.638], [10.104, 3.918, 16.345], [6.448, 5.1, 15.171], [2.828, 9.55, 15.814], [1.526, 9.98, 15.815], [2.93, 2.356, 16.177], [6.198, 5.323, 13.844], [3.985, 6.194, 14.199], [2.597, 3.27, 12.375], [3.377, 8.883, 16.899]]}, "structure_after_r2SCAN": {"cell_angstrom": [10.5, 10.5, 29.0], "elements": "O O O Si O O Si Si O O O O O O Si O O Si Si O O O Si O O Si Si Si Si O O O Si Si O O O O O O O O O Si O Si O O O O O O Si Si Si O Si O Si O Si O O Si O Si Si O O O O O O O Hf Hf O O O Hf O O O Hf O Hf Hf O O O O Hf O Hf O O Hf O Hf O Hf O O Hf O Hf O O O O O O Hf O O O O Hf Hf Hf O O O O O Hf O Hf O O O Hf Hf Hf O O Hf O Hf O O O O O Bi O B O Bi O O O O O O Bi B O B Bi O O O B", "tags": "01010100010011000111100111110000001010000111001100110011100000001111001121211112211112222111111121111222212212222111221122211112121121122122112111111111111111111111", "positions_angstrom": [[1.491, 1.993, 8.689], [2.092, 4.229, 10.014], [9.067, 2.102, 5.183], [4.978, 8.323, 11.704], [9.126, 8.83, 7.34], [2.385, 5.953, 11.949], [10.117, 4.784, 8.065], [3.852, 3.66, 6.352], [1.049, 8.034, 7.407], [4.922, 8.444, 10.088], [8.272, 7.332, 5.34], [5.706, 0.946, 7.91], [7.428, 2.157, 9.58], [0.427, 10.063, 9.057], [5.2, 6.271, 6.966], [8.322, 10.027, 5.145], [3.523, 3.583, 7.912], [0.814, 0.968, 9.788], [1.899, 4.457, 11.608], [0.343, 4.369, 12.052], [8.667, 8.873, 11.566], [2.605, 4.09, 5.44], [10.39, 8.672, 8.343], [1.807, 0.88, 11.11], [9.095, 6.264, 11.56], [8.466, 2.091, 10.818], [7.445, 9.905, 11.256], [9.534, 4.749, 11.204], [1.323, 4.971, 5.814], [8.034, 4.657, 5.537], [4.728, 7.453, 5.96], [4.507, 6.543, 8.414], [7.152, 0.854, 8.661], [3.943, 8.838, 6.256], [2.482, 7.573, 9.885], [4.949, 4.838, 6.262], [9.914, 4.7, 9.634], [9.481, 3.463, 7.36], [6.614, 1.457, 5.464], [8.233, 0.871, 7.442], [0.058, 4.29, 5.074], [7.285, 10.066, 9.643], [4.157, 1.204, 12.716], [3.836, 7.863, 9.05], [1.112, 4.947, 7.442], [1.286, 8.006, 5.795], [9.932, 1.63, 10.345], [3.734, 2.232, 10.188], [4.82, 10.1, 5.83], [6.773, 6.34, 7.228], [8.47, 3.552, 11.516], [9.918, 7.711, 9.543], [9.26, 3.594, 5.743], [5.319, 1.043, 6.32], [2.726, 3.0, 9.158], [5.606, 6.92, 12.184], [3.124, 1.791, 11.663], [9.29, 6.03, 7.425], [9.034, 8.709, 5.716], [0.013, 8.662, 5.066], [8.076, 6.075, 6.344], [2.578, 8.879, 5.406], [1.52, 6.485, 5.317], [8.101, 0.973, 5.819], [5.949, 0.781, 15.407], [2.236, 7.498, 11.499], [9.723, 7.701, 11.142], [3.408, 8.407, 12.192], [3.565, 8.89, 7.835], [4.25, 2.17, 5.924], [4.741, 3.332, 15.115], [7.886, 0.9, 11.812], [7.289, 5.263, 22.874], [0.571, 9.574, 19.489], [4.577, 5.5, 22.974], [4.904, 9.03, 19.262], [7.789, 7.317, 19.122], [2.868, 0.762, 19.5], [9.939, 3.923, 18.057], [4.694, 1.597, 23.013], [8.601, 0.148, 23.016], [7.548, 2.121, 17.516], [8.292, 3.693, 19.967], [9.237, 8.68, 18.965], [4.609, 2.167, 17.557], [7.359, 7.19, 22.187], [1.795, 3.456, 21.405], [5.656, 7.213, 23.407], [0.375, 3.38, 22.993], [5.758, 0.316, 19.732], [10.246, 7.018, 18.274], [7.434, 0.095, 16.68], [8.779, 0.356, 15.288], [10.449, 7.323, 16.129], [8.639, 1.206, 20.663], [1.02, 9.322, 16.53], [9.952, 8.97, 22.809], [2.693, 6.442, 19.944], [4.186, 5.349, 19.378], [4.428, 4.91, 17.409], [1.537, -0.015, 18.175], [8.418, 7.948, 23.58], [8.704, 6.073, 21.043], [9.567, 5.0, 22.568], [6.084, 1.846, 21.58], [4.523, 1.987, 19.502], [3.108, 2.006, 21.932], [5.287, 5.287, 21.159], [8.658, 0.003, 18.346], [2.723, 4.912, 22.411], [3.372, -0.111, 23.173], [8.876, 8.904, 21.098], [6.779, 3.768, 21.426], [6.307, 5.821, 15.745], [3.646, 9.226, 20.878], [3.141, 3.585, 19.824], [10.65, 6.66, 23.053], [4.567, 8.827, 22.643], [3.532, 5.736, 15.737], [9.134, 2.046, 18.844], [5.024, 3.547, 23.488], [5.885, -0.092, 23.134], [8.412, 3.187, 22.472], [8.414, 8.285, 16.791], [5.266, 7.082, 18.926], [6.686, 7.201, 17.334], [1.862, 6.678, 15.925], [9.778, 1.692, 22.35], [10.124, 8.249, 14.41], [0.599, 0.242, 22.961], [3.426, 9.226, 17.801], [6.217, 3.722, 17.143], [7.221, 0.007, 21.508], [8.984, 5.478, 19.103], [4.457, 7.529, 16.391], [3.27, 7.24, 22.869], [2.081, 0.11, 21.44], [1.434, 0.153, 14.586], [1.687, 6.717, 21.662], [6.192, 8.661, 21.24], [0.703, 1.77, 20.847], [0.446, 5.008, 20.943], [1.229, 8.686, 21.776], [5.765, 3.599, 19.397], [5.998, 2.076, 13.825], [6.104, 9.471, 12.052], [5.397, 6.024, 13.215], [6.155, 9.217, 17.588], [10.017, 10.18, 13.783], [7.382, 5.202, 17.886], [2.178, 3.939, 15.933], [0.704, 7.996, 11.774], [0.387, 1.522, 17.824], [9.767, 5.554, 15.68], [7.274, 3.736, 15.25], [10.434, 3.656, 16.029], [6.759, 4.938, 14.807], [3.148, 9.289, 15.462], [1.848, 9.719, 15.474], [3.269, 2.103, 15.874], [6.47, 5.169, 13.479], [4.242, 5.96, 13.892], [2.605, 3.213, 12.356], [3.688, 8.637, 16.561]]}, "run_times": ["melt and quench of 2 cells with the learned potential PET-MAD, 64 runs (164 atoms): 2,165 to 8,249 s each on 4 vCPUs (AMD EPYC, Intel Xeon).", "r²SCAN relaxation, 128 runs (164 atoms): 113 to 926 s each on 16 vCPUs (AMD EPYC, Intel Xeon).", "HSE06 single point, 4 runs (164 atoms): 850 to 1,168 s each on 16 vCPUs (Intel Xeon)."]}